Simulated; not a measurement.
{"material": "amorphous Ti₅₂Nb₄₈ oxide", "family": "optical oxide films and glasses", "design": {"base": "Ti", "second": "Nb", "second_percent": 48, "third": null, "third_percent": 0, "fourth": null, "fourth_percent": 0}, "nominal_atomic_percent": {"Nb": 14.81, "O": 69.14, "Ti": 16.05}, "method": "One cell of this glass, which learned potentials quenched from the melt and DFT then relaxed. One cell's values scatter about the glass's. Springs kept the hot anions from pairing. So fast a quench leaves more disorder than a real glass has, and the composition may really crystallise or unmix. VASP then calculated the cells in r²SCAN+rVV10 at one k-point, without spin. A cell counts as relaxed if no force is over 0.15 eV/Å. A learned potential proposes how the ions follow a strain or a field, and directions in which it slides are pinned. That can leave one cell's modulus a fifth too high. The moduli are Voigt's averages, an upper bound. Neighbours are counted within 1.32 times the cation's usual distance to its three nearest anions, and their means are over the cations. The mean bond length averages each kind of bond's median. The formation energy is from the elements' crystals and molecules, whose runs had their own cutoff and k-meshes, with no correction. The electrons' responses are plain r²SCAN's. The spectrum is of independent electrons on a finer mesh, with the empty bands raised by HSE06's shift. Tauc's line is fitted where α is 30,000 to 200,000 per cm, and no gap is given where it ends well below the cells' lowest transitions. The index is at 633 nm, from ε∞ in a finite field, with that spectrum's dispersion.", "check_against_measurements": {"summary": "Against measurements on dense films and bulk glasses of oxides and oxynitrides, this method's mean error, and its root-mean-square error in a change, were: density 1% low and 5% (45 cases); Young's modulus 18% low and 21% (29 cases); index 1% high and 3% (34 cases); dielectric constant κ 3% low and 37% (76 cases); Tauc gap 13% low and 23% (31 cases, and 1 with no value). Over amorphous materials of all sorts, they were 1% high and 2% for 50 bond lengths, and 1% high and 13% for 53 coordination numbers. No formation energy or thermal conductivity was compared.", "properties": {"density": {"bar": "met", "least_change_taken_as_resolved": "12%"}, "Young's modulus": {"bar": "missed, with an error in a change of 21% (23% among films), against a bar of 11% and 64% for predicting no change", "least_change_taken_as_resolved": "26%"}, "refractive index": {"bar": "missed, with an error in a change of 4.1% among films, against a bar of 3.5% and 19% for predicting no change", "least_change_taken_as_resolved": "7%"}, "dielectric constant κ": {"bar": "missed, with an error in a change of 37% (45% among films), against a bar of 15% and 90% for predicting no change", "least_change_taken_as_resolved": "57%"}, "Tauc gap": {"bar": "missed, with an error in a change of 23%, against a bar of 9% and 39% for predicting no change", "least_change_taken_as_resolved": "26%"}, "mean bond length": {"bar": "missed, with an error in a change of 2.7% among films, against a bar of 2% and 22% for predicting no change", "least_change_taken_as_resolved": "4%"}, "mean coordination number": {"bar": "missed, with an error in a change of 13% (15% among films), against a bar of 10% and 69% for predicting no change", "least_change_taken_as_resolved": "17%"}}}, "atoms_in_the_cell": {"Nb": 14, "O": 67, "Ti": 16}, "density_g_per_cm3": 4.147, "youngs_modulus_gpa": 90.604, "mean_coordination": 5.667, "mean_bond_length_angstrom": 1.953, "formation_energy_ev_per_atom": -3.059, "static_dielectric_constant": 22.323, "refractive_index": 2.276, "tauc_gap_ev": 4.162, "bulk_modulus_gpa": 64.63, "shear_modulus_gpa": 35.774, "electronic_dielectric_constant": 4.892, "hse06_gap_between_levels_at_gamma_ev": 4.231, "failures": [], "structure_from_the_learned_potential": {"cubic_cell_side_angstrom": 10.783, "positions_angstrom": {"Nb": [[4.016, 6.622, 9.987], [3.044, 10.336, 9.897], [8.994, 1.061, 0.774], [3.648, 3.061, 8.909], [6.401, 0.413, 6.972], [0.028, 3.546, 8.103], [6.6, 1.629, 3.244], [0.918, 2.279, 4.874], [1.147, 7.418, 2.191], [9.237, 6.212, 6.065], [4.44, 6.268, 3.024], [6.495, 2.845, 0.278], [6.887, 8.303, 8.191], [4.859, 9.917, 2.24]], "O": [[4.762, 0.497, 6.166], [5.899, 3.09, 2.085], [1.786, 8.304, 0.799], [5.055, 2.332, 4.371], [7.225, 7.521, 1.057], [6.999, 1.054, 1.167], [4.456, 6.722, 0.99], [10.553, 7.319, 5.297], [4.538, 9.871, 0.403], [9.977, 7.932, 2.093], [7.593, 7.054, 4.727], [1.869, 3.196, 9.061], [9.013, 3.118, 7.812], [5.598, 7.15, 8.8], [9.489, 0.185, 10.013], [3.319, 8.416, 9.367], [8.726, 4.304, 1.917], [4.668, 1.031, 2.371], [2.654, 2.9, 1.298], [1.26, 9.854, 9.069], [8.239, 2.525, 10.445], [3.894, 4.596, 2.708], [6.456, 10.436, 3.37], [10.524, 9.794, 6.718], [6.453, 5.611, 2.795], [8.631, 9.834, 1.405], [9.567, 2.275, 5.395], [5.064, 5.844, 4.843], [7.506, 4.838, 6.377], [2.076, 1.278, 3.138], [0.206, 1.516, 8.101], [2.071, 0.492, 0.381], [8.736, 9.65, 4.337], [1.173, 7.419, 7.74], [10.288, 5.253, 7.181], [8.568, 0.222, 7.309], [2.28, 0.974, 5.631], [8.527, 1.748, 2.867], [9.087, 6.102, 0.327], [6.556, 4.74, 10.781], [9.235, 5.062, 4.485], [10.511, 2.592, 0.772], [3.27, 9.721, 3.077], [2.683, 6.986, 3.26], [3.495, 0.878, 8.771], [0.66, 5.652, 1.6], [7.932, 8.655, 9.609], [0.819, 9.058, 3.4], [4.219, 4.812, 9.348], [10.623, 4.528, 9.695], [6.559, 2.245, 7.421], [5.058, 2.311, 10.077], [10.59, 0.385, 1.875], [1.005, 3.371, 6.389], [10.381, 8.008, 10.062], [7.328, 3.396, 4.346], [7.405, 1.027, 5.265], [2.194, 6.279, 9.986], [2.734, 3.161, 4.483], [0.112, 0.398, 4.543], [0.213, 3.156, 3.333], [8.273, 7.345, 7.28], [6.067, 10.082, 8.435], [5.478, 8.217, 3.262], [6.593, 9.161, 6.137], [3.982, 3.188, 7.1], [2.329, 9.107, 5.576]], "Ti": [[6.954, 8.757, 4.424], [10.243, 4.644, 0.67], [1.968, 10.301, 4.275], [3.647, 2.709, 2.809], [7.454, 5.743, 1.199], [1.259, 1.714, 1.476], [1.27, 7.867, 9.516], [9.228, 0.312, 5.581], [7.888, 3.005, 6.386], [10.412, 10.725, 8.428], [6.762, 5.324, 4.623], [9.164, 3.501, 3.528], [9.893, 9.709, 2.818], [8.852, 8.133, 0.408], [0.84, 8.393, 6.319], [3.817, 2.07, 5.689]]}}, "structure_relaxed_by_dft": {"cubic_cell_side_angstrom": 10.791, "positions_angstrom": {"Nb": [[3.997, 6.638, 10.009], [3.011, 10.373, 9.922], [8.997, 1.086, 0.771], [3.651, 3.072, 8.908], [6.408, 0.399, 6.95], [0.047, 3.552, 8.086], [6.624, 1.606, 3.255], [0.923, 2.25, 4.861], [1.132, 7.42, 2.176], [9.25, 6.216, 6.071], [4.411, 6.283, 3.035], [6.486, 2.882, 0.299], [6.871, 8.286, 8.189], [4.889, 9.9, 2.22]], "O": [[4.759, 0.476, 6.167], [5.885, 3.082, 2.114], [1.781, 8.325, 0.799], [5.087, 2.319, 4.393], [7.256, 7.563, 1.209], [7.003, 1.07, 1.166], [4.438, 6.752, 1.018], [10.561, 7.338, 5.303], [4.511, 9.881, 0.399], [9.987, 7.958, 2.105], [7.626, 7.014, 4.718], [1.861, 3.22, 9.04], [9.038, 3.104, 7.769], [5.56, 7.147, 8.773], [9.467, 0.199, 10.008], [3.297, 8.425, 9.401], [8.729, 4.33, 1.937], [4.697, 1.003, 2.381], [2.664, 2.918, 1.322], [1.242, 9.873, 9.079], [8.243, 2.577, 10.478], [3.897, 4.598, 2.739], [6.483, 10.413, 3.36], [10.548, 9.832, 6.703], [6.43, 5.591, 2.826], [8.651, 9.87, 1.421], [9.598, 2.233, 5.363], [5.037, 5.846, 4.871], [7.546, 4.838, 6.358], [2.117, 1.254, 3.147], [0.193, 1.522, 8.112], [2.068, 0.536, 0.396], [8.759, 9.646, 4.34], [1.163, 7.44, 7.746], [10.305, 5.27, 7.202], [8.57, 0.214, 7.302], [2.272, 0.968, 5.641], [8.554, 1.734, 2.864], [9.061, 6.133, 0.317], [6.526, 4.783, 0.064], [9.362, 5.0, 4.525], [10.501, 2.607, 0.758], [3.303, 9.699, 3.062], [2.658, 6.987, 3.268], [3.48, 0.913, 8.797], [0.636, 5.659, 1.569], [7.875, 8.599, 9.657], [0.844, 9.067, 3.388], [4.196, 4.819, 9.387], [10.599, 4.546, 9.681], [6.56, 2.239, 7.378], [5.077, 2.344, 10.07], [10.619, 0.403, 1.855], [0.987, 3.372, 6.359], [10.382, 8.066, 10.105], [7.367, 3.39, 4.335], [7.417, 1.016, 5.249], [2.172, 6.286, 9.991], [2.755, 3.146, 4.488], [0.123, 0.365, 4.512], [0.251, 3.066, 3.267], [8.286, 7.361, 7.278], [6.091, 10.074, 8.42], [5.476, 8.198, 3.31], [6.613, 9.152, 6.115], [3.986, 3.201, 7.101], [2.345, 9.12, 5.576]], "Ti": [[6.973, 8.727, 4.407], [10.217, 4.671, 0.631], [2.008, 10.299, 4.248], [3.678, 2.698, 2.818], [7.458, 5.777, 1.254], [1.237, 1.766, 1.51], [1.265, 7.881, 9.525], [9.258, 0.285, 5.57], [7.91, 2.988, 6.358], [10.401, 10.734, 8.432], [6.718, 5.317, 4.648], [9.202, 3.501, 3.524], [9.932, 9.748, 2.825], [8.85, 8.168, 0.427], [0.852, 8.413, 6.316], [3.82, 2.062, 5.699]]}}, "run_times": ["melt and quench on the learned potential PET-MAD-S 1.6 (with VASP's single points, to correct its pressure), 6 runs (97 to 104 atoms): 4,145 to 9,961 s each on 4 vCPUs (AMD EPYC, Intel Xeon).", "r²SCAN+rVV10 relaxation in VASP, 6 runs (97 to 104 atoms): 316 to 1,479 s each on 16 vCPUs (AMD EPYC, Intel Xeon).", "r²SCAN response to a field in VASP, 4 runs (97 to 104 atoms): 2,113 to 3,486 s each on 16 vCPUs (AMD EPYC).", "r²SCAN+rVV10 force constants in VASP, 4 runs (97 to 104 atoms): 808 to 1,146 s each on 16 vCPUs (AMD EPYC, Intel Xeon).", "r²SCAN+rVV10 elastic constants in VASP, 6 runs (97 to 104 atoms): 879 to 1,743 s each on 16 vCPUs (AMD EPYC, Intel Xeon).", "HSE06 levels in VASP, 4 runs (97 to 104 atoms): 226 to 366 s each on 16 vCPUs (AMD EPYC).", "r²SCAN optical spectrum in VASP, 4 runs (97 to 104 atoms): 661 to 933 s each on 16 vCPUs (AMD EPYC)."]}